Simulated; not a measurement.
{"formula": "CrRh2Zn", "space_group": "P4/mmm", "property": "optical response and colour of a metal", "method": {"name": "r²SCAN", "program": "dft", "known_error": "In our tests on 21 metals, its reflectance near 633 nm missed the measured one by 4 percentage points in the median, but by 19 to 28 in copper, TiN and AuAl₂, and in an earlier test by 38 in VN."}, "notes": ["The spectrum is that of independent particles, without local fields or spin–orbit coupling. The free electrons' damping isn't calculated, but taken as 0.1 eV. The transitions between bands are smeared by 0.1 eV, and their lifetimes, which would smooth peaks and dips, are left out.", "A reflectance is a flat surface's at normal incidence, and the colour is that of its mirror reflection in daylight. They and ε are means over polarisations. The film is free-standing and has that mean ε, and the sunlight is AM1.5G. The sphere is far smaller than the wavelength, and a value for a range is a mean over photon energy. The dip is the lowest clear local minimum from 390 to 750 nm, and its place is only rough.", "These are the figures of the magnetic order that is given, and can change much with that order. The plasma energy and colour can be far off if the moments are false. Its magnetic order, with its orbitals, has less symmetry than the structure, and so adds to any difference between polarisations. Domains, or warmth, would average that part out.", "The lowest plasmon is taken as the first energy at which ε₁ rises through zero with an ε₂ under 2, or under 5 if that zero is sharp.", "The remaining notes are on the crystal's structure and ground state.", "r²SCAN puts the magnetic metals Cr, Fe and Co too low in energy beside many of their compounds, so one that has been made can seem unstable, most of all where that element is among its competing phases.", "r²SCAN can give a metal moments that are too large, or that the real one lacks, and can choose the wrong order."], "caution": "The crystal's structure or ground state is in some doubt; see the notes after the results.", "structure": {"cell": {"a": 3.003, "c": 5.965}, "sites": [["Cr", "1a", 0, 0, 0], ["Rh", "2h", 0.5, 0.5, 0.2475], ["Zn", "1b", 0, 0, 0.5]], "relaxed_in": "r²SCAN", "starting_structure": "a calculated one from the Alexandria database"}, "values": {"unscreened_plasma_energy_of_free_electrons_eV": 3.23, "polarisation_of_plasmon_and_onset": "across c", "lowest_plasmon_eV": null, "interband_onset_eV": null, "reflectance_percent": {"450 nm": 57, "550 nm": 64, "633 nm": 63, "650 nm": 64}, "permittivity_at_633_nm": {"ε1": -2.7, "ε2": 34}, "dip_in_reflectance": {"wavelength_nm": 400, "reflectance_percent": 55}, "interband_ε2": {"0.5 eV": 64, "0.75 eV": 51, "1 eV": 44, "1.25 eV": 37, "1.5 eV": 39, "2 eV": 33, "3 eV": 18, "5 eV": 7.1}, "plasmonic_quality_−ε1/ε2_at_633_nm": 0.08, "colour_CIELAB": {"L*": 83, "a*": -1, "b*": 5, "C*": 5}, "sunlight_absorbed_by_an_opaque_piece_percent": 38, "daylight_through_a_10_nm_film_percent": 15, "width_of_hyperbolic_range_eV": null, "absorption_of_a_small_sphere_in_water_um2_per_um3": {"400 to 700 nm": 12, "700 to 1350 nm": 3.4}, "mean_interband_ε2_from_800_to_2500_nm": 46}, "ground_state": {"method": "r²SCAN", "program": "dft", "energy_above_hull_meV_per_atom": 12, "magnetic_order": "antiferromagnetic"}, "notes_on_the_results": {"notes": ["The free electrons' plasma energy is 3.23 eV (3.7 across c and 2.0 along c). The plasmon is given for light polarised across c, where the crystal conducts best. That polarisation's ε₁ first rises through zero at 0.84 eV, but with an ε₂ of 38 that is too damped to count as a plasmon. That polarisation has no plasmon up to 24 eV.", "For light polarised across c, the ε₂ of the transitions between bands is already over 1 at 0.3 eV, the lowest energy that is looked at, so no onset is given.", "At 633 nm, by axis, ε is 1.0 + 34i across c and −10 + 33i along c. Depending on the polarisation, it reflects 62% across c and 67% along c, a contrast of 6 points by the unrounded values.", "The absorption of a small sphere of it in water has no strong, clear peak between 0.5 and 5 eV, but rises to 75 μm² per μm³ by 5 eV. The sphere's plasmon needs ε₁ near −3.5 and a small ε₂.", "From 0.3 eV, the lowest energy that is looked at, to 1.07 eV, ε₁ is negative for one polarisation and positive for another, and that is the widest of several such stretches. But to count as hyperbolic it has to be larger in size than ε₂ in both, and no such range is 0.05 eV wide. Within that stretch it comes nearest at 0.37 eV, where ε is −69 + 110i across c and 54 + 65i along c.", "The order of its spins splits polarisations that the structure makes alike, so its contrast between polarisations and any hyperbolic range may owe something to that order, and aren't given as values.", "The remaining notes are on the crystal's structure and ground state.", "The crystal lies 12 meV per atom above another structure of this formula, one built by analogy in space group Fm-3m.", "In its magnetic order, a distortion strains the crystal by up to 1.7%, which is averaged out in the structure that is given."]}, "run_times": {"this_property": ["r²SCAN single point with independent-particle optics (8 atoms, 792 k-points, 396-point k-mesh for the optics, 126 bands, k·p interpolation between the k-points, spin-polarised): 78 s on 16 vCPUs (AMD EPYC)."]}}